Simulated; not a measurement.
{"formula": "Pb2Np3S8", "space_group": "C2/m", "property": "electric field gradients and quadrupole couplings", "method": {"name": "r²SCAN+rVV10", "program": "dft", "known_error": "In our tests on 74 crystals, none a known magnet or with a U, 83 quadrupole couplings lay typically 10% from the measured ones, but small ones can be far off, and in four salts with nearly degenerate d orbitals Fe's Mössbauer splittings were mostly 1.6 to 3 times too large."}, "notes": ["The gradients are for atoms at rest. Vzz is the tensor's principal value of largest size. A coupling is the size of eQVzz/h, for the isotope's tabulated quadrupole moment Q (Stone, IAEA, INDC(NDS)-0833, 2021). A site's number counts its element's sites in the structure's order.", "Spin–orbit coupling is left out, which can move the gradients at and beside Pb and Np. In our tests it moved some heavy elements' by next to nothing, and Bi's in Bi₂Se₃ by over half.", "We haven't compared a gradient at Pb with measurement, so the known error doesn't cover it.", "The gradients are those of the magnetic state, whose order, uneven filling of the orbitals or slight distortion can give a site a gradient or an asymmetry that the structure's symmetry forbids. Where it makes a site's atoms differ, the largest is given. An NQR line leaves out the hyperfine field of that order, which would split it.", "The remaining notes are on the crystal's structure and ground state.", "A partly filled 5f shell has several states in r²SCAN, and a calculation can end in one that is up to 0.1 eV per atom above the lowest, with another gap and another ranking of the magnetic orders.", "The ground state's moments on neptunium are the spins alone, without the orbital moments that spin–orbit coupling brings. The real moments on neptunium, and their order, may be quite different, or they may vanish.", "r²SCAN puts the filled 5f levels of neptunium too high and the empty ones too low, so the real gap may be much wider than r²SCAN's.", "r²SCAN+rVV10 can choose the wrong magnetic order, or give one to a crystal that really has none."], "caution": "Some of these results are doubtful; see the notes after them.", "values": {"sites": {"Pb": {"Vzz_1e21_V_per_m2": 9.34, "asymmetry": 0.62}, "Np1": {"Vzz_1e21_V_per_m2": null}, "Np2": {"Vzz_1e21_V_per_m2": null}, "S1": {"Vzz_1e21_V_per_m2": 1.86, "asymmetry": 0.85, "Vzz_axis": "at 15° to its shortest bond (to Np)", "isotope": "33S", "quadrupole_coupling_size_MHz": 3.12, "highest_NQR_line_MHz": 1.74}, "S2": {"Vzz_1e21_V_per_m2": 3.01, "asymmetry": 0.09, "Vzz_axis": "towards a neighbouring Pb", "isotope": "33S", "quadrupole_coupling_size_MHz": 5.05, "highest_NQR_line_MHz": 2.53}, "S3": {"Vzz_1e21_V_per_m2": 2.35, "asymmetry": 0.89, "isotope": "33S", "quadrupole_coupling_size_MHz": 3.94, "highest_NQR_line_MHz": 2.21}}}, "structure": {"cell": {"a": 14.085, "b": 8.028, "c": 6.882, "beta": 109.22}, "sites": [["Pb", "4i", 0.2691, 0, 0.841], ["Np", "2a", 0, 0, 0], ["Np", "4h", 0, 0.2582, 0.5], ["S", "4i", 0.1071, 0, 0.4088], ["S", "4i", 0.3846, 0, 0.5536], ["S", "8j", 0.1139, 0.2294, 0.9004]], "relaxed_in": "r²SCAN+rVV10", "starting_structure": "a calculated one from the Alexandria database"}, "ground_state": {"method": "r²SCAN+rVV10", "program": "dft", "energy_above_hull_meV_per_atom": 95, "magnetic_order": "antiferromagnetic"}, "notes_on_the_results": {"notes": ["In 10²¹ V/m², Vzz comes out as −14.1 (asymmetry 0.82) at Np1 and −13.4 (asymmetry 0.67) at Np2. That isn't given as a value, since the f shell may be partly filled, and this calculation can't be relied on for which of its orbitals are filled.", "By Löwdin's projections, S1's p orbital along the axis of Vzz holds 1.49 electrons, and the two across it 1.54 each on average; S2's p orbital along the axis of Vzz holds 1.47 electrons, and the two across it 1.55 each on average; S3's p orbital along the axis of Vzz holds 1.52 electrons, and the two across it 1.53 each on average. These counts move charge from anions to cations, so they compare only between sites with like neighbours, and to about 0.03 electron. In our tests an imbalance of under 0.2 electron followed the gradient poorly.", "Where the asymmetry is near 1, Vzz's sign and axis say little."]}, "run_times": {"this_property": ["r²SCAN+rVV10 single point with electric field gradients (26 atoms, 72 k-points, spin-polarised): 18 min on 32 vCPUs (Intel Xeon).", "r²SCAN+rVV10 single point (26 atoms, 72 k-points, spin-polarised): 15 min on 32 vCPUs (Intel Xeon).", "Together these used 18 vCPU-hours."]}}